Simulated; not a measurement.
{"material": "amorphous Ba₀.₈Nb₀.₂O₁.₃ on Si", "family": "amorphous insulators on silicon, germanium and other cubic channels", "design": {"channel": "Si", "host": "Ba", "guest": "Nb", "share": 0.2, "nitrogen": 0}, "what": "band alignment of amorphous Ba₀.₈Nb₀.₂O₁.₃ and Si(001), as the mean of 10 stacks", "method": "A stack is periodic, with two abrupt interfaces on Si(001), and has no native oxide, interlayer or hydrogen. No fixed charge is added. The insulator has just enough extra anions to take the electrons of the faces' cut bonds. The insulator was melted and quenched between the faces by the learned potential PET-MAD, with every mass set to 25 u, under restraints that keep the channel whole, its back bonds free of anions, the anions apart and the film unpolarised. Then r²SCAN relaxed it for up to about eight steps at one k-point, with the channel's inner planes held, and lined up the two sides by the potentials at their atoms. The insulator's edges are medians over 6 cells of the glass alone, which PET-MAD quenched and r²SCAN relaxed. They are from PBE0 with 1/ε∞ of exact exchange, in one snapshot of PET-MAD's zero-point and 300 K vibrations. The channel's edges are HSE06's at r²SCAN's lattice, with the valence edge raised as spin–orbit coupling raises r²SCAN's. The code is our DFT code, but for the channel's lattice and spin–orbit shift and the glass's ε∞, which are VASP's. VASP is version 6.6.1, in our patched build r9 for the channel, and our patched build r10 for the permittivity. Stacks and cells of the glass are tested by their structures, with limits of our own, and those that fail are left out of the means. A stack fails if no chain of bonds leads through its insulator, if it holds a molecule of N₂, or if it partly crystallised. A cell of the glass fails for either of the last two reasons, and also counts as partly crystallised if neighbouring cations' bond-order vectors q₆ overlap by over 0.5 on average. One with a bond between two anions is also run in r²SCAN on 2×2×2 k-points, and fails unless it has a gap of at least 0.5 eV there. Any that fail several tests are counted under only one. The method's own check against measurements was made without these tests. In 1 of the 6 cells of the glass that count, the relaxation stopped with a force of over 0.1 eV/Å left. The largest is 0.21 eV/Å. PET-MAD gives forces in two ways, as the gradient of its energy and by a quicker direct prediction, which needn't agree with it. The glass alone was quenched with the gradient. The stacks, and the glasses in the method's own check against measurements, were quenched with the direct forces. On average, the middles of the stacks' films are 87% as dense as the glass. In 3 of the 10 stacks that count, the potential bends inside the channel as if that had lost electrons to the film. The optical permittivity is from r²SCAN in VASP.", "check_against_measurements": {"summary": "This method failed its check, against internal photoemission from one group on 12 channels and photoemission from seven groups on silicon. Between channels, a change in the insulator's conduction edge over the channel's valence edge was 0.68 eV off (root mean square), where 0.5 was allowed and predicting no change gives 0.70. A change of insulator was 0.69 eV off for electrons, against 0.64, and 0.87 for holes, against 0.92. Without silica, both were about twice as far off as predicting no change. Against internal photoemission, the conduction edges of insulators other than silica lay 0.5 eV too low on silicon, on average, and 0.5 eV too high on germanium. Barriers for holes were 0.7 eV too high on average, and Al₂O₃'s and HfO₂'s on silicon 0.9 to 2.3 eV too high. Nine of the alloy channels weren't compared, SiGe among them. The channel's gap, which the barrier for electrons subtracts, is unchecked, as are the density, the permittivity and the bonds.", "properties": {}}, "caveats": ["The potential feels no long-range field, and it sets where the ions near the interface end up, and so the interface's dipole. Melting eight pairs again in r²SCAN moved their mean barriers by up to 0.7 eV, and the standard errors leave that out.", "A stack has a gap if r²SCAN gives it over 0.3 eV at its one k-point. The others are averaged in, and the mean is unsound if they are the majority.", "By our own rule, a cell is partly crystallised if its cations' strongest Bragg peak is over half a perfect crystal's. Glassy ones have 0.15 to 0.4 of it, and some lie between.", "The hybrid's gaps of these glasses can miss those of real films by about 2 eV either way. Silica's is 9.9 eV against a measured 8.9 (Afanas'ev and Stesmans, 2000)."], "percent_of_stacks_with_a_gap": 80.0, "channel_gap_ev": 1.117, "values": {"electron_barrier_ev": null, "hole_barrier_ev": null, "insulator_gap_ev": 4.669, "density_g_cm3": 4.786, "optical_permittivity": 3.315}, "standard_errors_of_sampling": {"electron_barrier_ev": null, "hole_barrier_ev": null, "insulator_gap_ev": 0.06, "density_g_cm3": 0.054, "optical_permittivity": 0.027}, "standard_deviation_between_stacks_ev": null, "with_the_glass_edges_from": {"r2scan": {"electron_barrier_ev": null, "hole_barrier_ev": null}, "hse06": {"electron_barrier_ev": null, "hole_barrier_ev": null}, "dielectric_dependent_pbe0_at_rest": {"electron_barrier_ev": null, "hole_barrier_ev": null}}, "tests_of_the_structures": {"stacks": {"calculated": 10, "passed": 10}, "cells_of_the_glass": {"calculated": 6, "passed": 6}}, "definitions": "The barrier for holes is the channel's valence edge less the insulator's, and that for electrons is the insulator's conduction edge less the channel's. By our own rule, the glass's valence edge passes over one filled level for every 20 anions, which in oxides usually puts it 0.2 to 0.7 eV under the highest, and with nitrogen can put it further. Its conduction edge passes over up to as many empty levels that are spread over fewer than ten atoms.", "notes_on_the_results": {"why_null": "Values of electron_barrier_ev, hole_barrier_ev and standard_deviation_between_stacks_ev that aren't known to be sound are left out."}, "run_times": ["r²SCAN and HSE06 on the channel's crystal in our DFT code (8 atoms): 26 s on 16 vCPUs (Intel Xeon).", "melt and quench of the insulator on the channel with PET-MAD, 10 runs (196 atoms): 357 to 986 s each on 16 vCPUs (AMD EPYC, Intel Xeon).", "r²SCAN relaxation of the stack in our DFT code, 10 runs (196 atoms): 131 to 305 s each on 16 vCPUs (Intel Xeon).", "melt, quench and vibrations of the glass with PET-MAD, on its energy's gradient, 6 runs (92 atoms): 3,452 to 3,531 s each on 4 vCPUs (AMD EPYC).", "r²SCAN relaxation of the glass in our DFT code, 6 runs (92 atoms): 336 to 816 s each on 16 vCPUs (AMD EPYC).", "levels of the glass in our DFT code, once with HSE06 and twice with dielectric-dependent PBE0, 6 runs (92 atoms): 296 to 708 s each on 16 vCPUs (AMD EPYC, Intel Xeon)."]}